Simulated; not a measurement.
{"material": "amorphous As₄₅S₃₄Se₂₁", "nominal_atomic_percent": {"As": 45.0, "S": 34.0, "Se": 21.0}, "how_its_cells_were_made": "A learned potential (a NEP) cooled 6 melts of about 100 atoms (starting temperature 1200 K) at 0.7 K/ps, under 0.3 GPa, and another, PET-MAD, annealed them. VASP, in r²SCAN+rVV10 without spin, then relaxed each glass's atoms and volume at 0 K. The melts were cooled under a load, which was chosen to bring six trial glasses near their measured densities. So fast a quench leaves more disorder than a real glass has, and the composition may really crystallise or unmix.", "cell": "Number 2 of 6. One cell's values scatter about the glass's.", "atoms_in_the_cell": {"As": 46, "S": 35, "Se": 21}, "structure": {"method": "A learned potential's quench, last relaxed in r²SCAN+rVV10 by our DFT code.", "cubic_cell_side_angstrom": 14.157, "positions_angstrom": {"As": [[5.24, 12.7, 9.82], [7.54, 5.93, 1.9], [12.21, 9.06, 6.0], [5.14, 3.54, 7.53], [5.0, 9.7, 8.37], [2.89, 1.32, 1.32], [3.13, 5.61, 9.8], [0.83, 12.65, 1.14], [14.07, 6.0, 6.29], [1.77, 2.63, 4.91], [0.86, 12.91, 11.98], [4.03, 3.47, 13.22], [7.99, 0.89, 13.71], [3.74, 10.18, 1.83], [0.91, 12.92, 8.46], [1.46, 2.48, 8.55], [11.13, 3.59, 12.68], [7.55, 7.99, 13.32], [5.78, 11.05, 12.9], [1.43, 8.01, 12.1], [8.17, 2.53, 6.49], [7.96, 7.36, 7.33], [7.6, 5.22, 5.16], [4.78, 6.47, 0.43], [13.46, 1.84, 7.35], [2.66, 0.42, 7.85], [1.39, 8.11, 3.56], [4.86, 11.24, 5.0], [2.16, 6.36, 5.17], [13.66, 10.87, 12.44], [3.65, 7.8, 10.87], [11.0, 13.34, 10.73], [12.89, 6.93, 9.6], [10.17, 4.72, 8.69], [13.51, 2.95, 0.27], [8.67, 10.38, 5.6], [7.76, 3.27, 11.67], [6.6, 1.5, 2.76], [8.62, 4.07, 3.15], [7.18, 13.36, 4.86], [11.09, 8.11, 13.13], [9.69, 10.32, 11.05], [4.84, 5.98, 8.05], [9.12, 12.7, 7.98], [1.56, 9.79, 5.47], [10.98, 5.36, 1.2]], "S": [[6.37, 0.14, 0.95], [3.03, 8.73, 8.9], [13.21, 2.99, 12.11], [5.29, 0.26, 4.19], [9.28, 6.99, 12.22], [7.34, 3.44, 8.32], [5.57, 4.83, 1.79], [7.98, 3.19, 13.94], [4.14, 11.41, 11.37], [0.24, 7.51, 7.93], [4.69, 9.41, 13.99], [10.19, 10.17, 13.28], [4.22, 11.83, 8.01], [12.44, 4.77, 9.02], [10.58, 0.07, 8.65], [10.13, 6.66, 7.54], [2.65, 11.48, 4.41], [2.97, 5.4, 13.78], [2.27, 3.88, 7.0], [0.57, 9.65, 10.83], [13.2, 5.18, 0.97], [11.63, 11.26, 10.1], [2.99, 13.28, 0.74], [6.19, 6.24, 12.77], [12.9, 7.31, 4.78], [6.93, 9.48, 11.65], [13.67, 2.79, 5.35], [10.62, 5.07, 3.45], [13.88, 13.85, 13.71], [2.25, 2.09, 13.33], [10.02, 12.2, 5.97], [1.07, 10.65, 14.15], [11.3, 2.33, 0.45], [8.52, 0.65, 3.74], [3.58, 8.16, 2.85]], "Se": [[13.57, 10.8, 4.94], [3.91, 0.55, 9.89], [0.91, 1.37, 2.57], [8.69, 12.49, 11.24], [9.94, 2.24, 11.09], [10.44, 3.09, 6.85], [13.87, 14.13, 10.22], [1.83, 4.6, 3.54], [10.3, 9.04, 4.52], [5.48, 4.03, 5.14], [6.82, 6.64, 9.32], [4.41, 3.83, 10.84], [8.56, 9.65, 7.94], [7.16, 7.22, 3.91], [0.16, 6.08, 11.35], [13.83, 13.72, 6.59], [10.89, 7.78, 1.34], [7.33, 0.14, 7.21], [5.86, 10.7, 2.86], [4.87, 9.05, 6.01], [6.58, 1.16, 11.73]]}}, "density": {"method": "The volume that VASP's r²SCAN+rVV10 gave after the learned potential's quench.", "known_error": "It was about 4% under the measured density in 32 chalcogenide glasses and films.", "g_per_cm3": 3.64}, "thermal_conductivity": {"method": "Calculated by the harmonic theory of Allen and Feldman, in r²SCAN+rVV10 without spin, by our plane-wave PAW DFT code. That relaxed the cell's atoms again at its volume, to 0.003 eV/Å, and found its force constants by perturbation theory, at 300 eV and Γ. They were interpolated to 4×4×4 wavevectors, with the long-ranged forces of the Born charges. A mode's diffusivity sums its couplings to the others by the heat flux, and we gave that sum's delta function a Gaussian's standard deviation of 0.48 meV, which is four spacings of the lower half of the modes. The modes have Bose–Einstein statistics, and the structure is frozen at every temperature. Anharmonicity, the long free paths of sound waves, any electrons' heat and a film's interfaces are left out.", "known_error": "It usually reads low, and it failed its check on changes. For about 35 chalcogenide glasses and films at room temperature, it gave a median of about 0.75 of the measured value, and 0.6 to 1.15 for eight in ten. Most bulk selenides read about 0.7, as did Ge₂Sb₂Te₅, the best-measured film, while one laboratory's films and two Te-rich glasses mostly read high. It followed the changes among bulk Ge–Ga–Se glasses, but among like tellurides it did worse than assuming none. Other temperatures are unchecked, and many such glasses soften or crystallise below 600 K.", "at_300_k_w_per_m_k": 0.164, "along_x_y_and_z_at_300_k_w_per_m_k": [0.154, 0.177, 0.16], "by_temperature_w_per_m_k": {"100 K": 0.142, "150 K": 0.154, "200 K": 0.159, "250 K": 0.162, "300 K": 0.164, "400 K": 0.165, "500 K": 0.166, "600 K": 0.167}}, "dielectric_response": {"method": "Perturbation theory in r²SCAN+rVV10 by our DFT code, on one shifted k-point, with the ions' part from the harmonic modes at Γ. One soft mode can dominate that part in a cell.", "known_error": "These weren't checked against measurements, and defect levels in a quenched cell's gap can inflate them. In 99 chalcogenide cells the electronic constant was a median 6% above that of a method in VASP, and the static one 9%.", "electronic_dielectric_constant": 7.37, "static_dielectric_constant": 12.4, "mean_born_charges_e": {"As": 1.68, "S": -1.48, "Se": -1.21}}, "run_times": ["r²SCAN+rVV10 relaxation, perturbation theory with a field and Allen–Feldman sums in our DFT code (102 atoms): 879 s on 16 vCPUs (AMD EPYC)."]}